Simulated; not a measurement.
{"formula": "CrTa2O5N", "space_group": "Pmn2_1", "property": "electronic permittivity and Born charges", "method": {"name": "HSE06 perturbation theory, with the ions held, on the structure from r²SCAN+U (U = 1 eV on Cr), in its magnetic order and averaged over that order's domains", "program": "dft", "known_error": "In our tests of HSE06 on 15 magnetic insulators, beside four in which it gave no value or didn't finish, the electronic permittivity was typically 6% from the measured one, and no crystal's mean error was much over 10%, except in two compounds of Eu, whose values were 20 and 51% too high."}, "notes": ["The indices and the reflectance, at normal incidence, hold well below the gap and above the vibrations, and the polarisability is by Clausius and Mossotti's relation. A single permittivity is a mean over directions, and the single index and the reflectance follow from the mean electronic permittivity. The principal indices are listed lowest first, and the birefringence is their spread.", "Tensors have x along a and y in the plane of a and b, and a Born tensor is that of the atom at its site's listed position, with a row for each direction of the field. An element's sites are numbered in the structure's order.", "The structure's stability wasn't tested in HSE06.", "The values leave out spin–orbit coupling.", "The remaining notes are on the crystal's structure and ground state.", "In our tests on oxides, the gap in r²SCAN with a U missed measured ones by 0.5 eV on average, and was about as often too wide as too narrow.", "r²SCAN+U can choose the wrong magnetic order, or give one to a crystal that really has none."], "values": {"electronic_permittivity": 5.61, "refractive_index": 2.37, "principal_refractive_indices": [2.261, 2.293, 2.539], "birefringence": 0.277, "reflectance_below_the_gap": 0.165, "electronic_polarisability_Å3_per_formula_unit": 14.6, "electronic_permittivity_tensor": [[6.45, 0, 0], [0, 5.26, 0], [0, 0, 5.11]], "born_charges_e": [{"site": "Cr", "mean": 3.71, "tensor": [[3.86, 0, 0], [0, 3.66, 0.73], [0, 0.71, 3.61]]}, {"site": "Ta", "mean": 7.07, "tensor": [[8.63, 0.46, 0.38], [0.12, 6.39, -0.82], [0.11, -0.79, 6.2]]}, {"site": "O1", "mean": -2.77, "tensor": [[-3.15, 0, 0], [0, -2.49, -1.35], [0, -1.39, -2.67]]}, {"site": "O2", "mean": -2.94, "tensor": [[-3.07, -0.6, 0.58], [-0.33, -3.07, 1.71], [0.48, 1.62, -2.69]]}, {"site": "O3", "mean": -2.89, "tensor": [[-3.35, 0.61, -0.59], [0.56, -2.56, 1.43], [-0.33, 1.44, -2.76]]}, {"site": "N", "mean": -3.41, "tensor": [[-5.13, 0, 0], [0, -2.69, -1.33], [0, -1.26, -2.43]]}]}, "structure": {"cell": {"a": 9.17, "b": 4.692, "c": 4.696}, "sites": [["Cr", "2a", 0, 0.2483, 0], ["Ta", "4b", 0.1621, 0.7438, 0.4799], ["O", "2a", 0, 0.943, 0.694], ["O", "4b", 0.1678, 0.0529, 0.1956], ["O", "4b", 0.1686, 0.4458, 0.8037], ["N", "2a", 0, 0.5497, 0.3017]], "relaxed_in": "r²SCAN+U (U = 1 eV on Cr)", "starting_structure": "a calculated one from the Alexandria database"}, "ground_state": {"method": "r²SCAN+U", "program": "dft", "energy_above_hull_meV_per_atom": 41, "magnetic_order": "antiferromagnetic"}, "run_times": {"this_property": ["HSE06 single point (36 atoms, 12 k-points, spin-polarised): 2.1 min on 16 vCPUs (Intel Xeon).", "HSE06 DFPT permittivity and Born charges with their ground state (36 atoms, 12 k-points, further k-points of its own for the field's response, spin-polarised): 15 min on 32 vCPUs (Intel Xeon).", "Together these used 8.4 vCPU-hours."]}}